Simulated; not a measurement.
{"material": "amorphous W₆₀B₄₀", "nominal_atomic_percent": {"B": 40.0, "W": 60.0}, "how_its_cells_were_made": "The learned potential PET-MAD-S 1.6 cooled 6 melts of about 100 atoms (starting temperature 4500 K) at 120 K/ps, with its pressure corrected to DFT's, to 45% of their starting temperature, and then to 300 K in a few ps. VASP, in r²SCAN at one k-point, without spin, then relaxed each glass's atoms and volume at 0 K. So fast a quench leaves more disorder than a real glass has, and the composition may really crystallise or unmix.", "cell": "Number 5 of 6. One cell's values scatter about the glass's.", "atoms_in_the_cell": {"B": 40, "W": 60}, "structure": {"method": "A learned potential's quench, relaxed in r²SCAN by VASP.", "cubic_cell_side_angstrom": 10.661, "positions_angstrom": {"B": [[0.42, 1.67, 9.79], [5.9, 9.73, 10.11], [2.22, 9.66, 5.73], [10.12, 0.57, 3.22], [9.47, 6.94, 1.54], [9.57, 3.74, 1.29], [2.67, 8.64, 10.6], [0.17, 6.41, 7.7], [5.32, 2.95, 2.88], [3.27, 1.9, 5.17], [0.36, 2.03, 8.15], [7.82, 7.01, 9.09], [5.03, 7.44, 1.37], [3.89, 0.61, 8.01], [5.89, 2.94, 7.64], [3.09, 0.29, 6.43], [3.82, 7.29, 7.72], [10.34, 7.13, 3.09], [5.08, 1.03, 2.81], [3.79, 3.9, 0.1], [10.64, 5.37, 9.18], [7.11, 0.24, 6.85], [10.45, 4.2, 4.51], [6.71, 5.08, 3.06], [8.8, 4.35, 5.53], [2.73, 8.46, 4.57], [6.43, 6.19, 9.76], [7.28, 1.2, 5.28], [9.8, 9.37, 8.6], [3.64, 0.4, 1.87], [0.5, 8.31, 8.22], [7.45, 9.14, 2.57], [10.17, 1.62, 6.68], [9.13, 9.67, 10.24], [4.64, 2.98, 4.62], [7.68, 2.08, 10.19], [3.96, 3.95, 1.79], [6.86, 8.14, 5.89], [3.13, 5.72, 5.44], [2.23, 4.42, 2.51]], "W": [[0.5, 5.26, 0.93], [6.31, 9.94, 4.62], [5.17, 9.42, 7.2], [1.86, 6.89, 9.39], [10.63, 3.83, 6.88], [6.17, 6.76, 7.58], [0.62, 10.33, 7.18], [6.16, 1.02, 8.85], [2.29, 2.24, 7.12], [0.81, 10.0, 10.15], [5.13, 2.16, 0.8], [4.31, 5.4, 9.17], [8.99, 5.21, 3.08], [4.08, 2.7, 8.89], [7.18, 5.86, 5.25], [4.57, 7.44, 5.3], [3.81, 10.61, 10.21], [5.49, 9.8, 1.76], [8.56, 8.24, 4.3], [1.77, 7.54, 6.4], [9.86, 7.51, 9.91], [5.19, 1.49, 6.25], [7.49, 0.16, 0.48], [7.28, 7.98, 0.53], [9.04, 10.5, 5.79], [0.47, 2.89, 2.68], [2.19, 1.8, 0.48], [1.97, 3.91, 4.89], [8.39, 5.46, 0.18], [3.33, 8.49, 2.41], [9.1, 7.86, 6.96], [9.57, 9.33, 1.76], [6.86, 3.31, 4.47], [5.75, 5.3, 1.03], [9.35, 2.29, 4.67], [4.45, 5.04, 3.73], [3.13, 5.95, 1.01], [7.95, 2.55, 7.05], [1.14, 0.99, 4.85], [10.32, 6.24, 5.25], [8.74, 5.37, 7.81], [1.94, 6.56, 3.64], [9.49, 3.39, 9.62], [1.61, 3.81, 9.51], [9.81, 1.42, 0.89], [2.32, 5.1, 7.37], [6.71, 3.88, 9.33], [0.56, 9.04, 4.19], [7.47, 9.18, 8.61], [6.2, 7.32, 3.18], [2.72, 9.27, 8.24], [9.11, 0.8, 8.71], [4.84, 4.49, 6.47], [1.41, 0.01, 2.24], [1.05, 7.89, 1.32], [7.91, 0.71, 3.07], [4.69, 7.9, 9.9], [7.5, 3.09, 1.71], [3.14, 2.28, 3.03], [3.71, 10.44, 4.24]]}}, "density": {"method": "The volume that VASP's r²SCAN gave after the learned potential's quench.", "known_error": "Against 31 measured amorphous metals it was 3% high on average, and its root-mean-square error in a change was 9%.", "g_per_cm3": 15.7}, "resistivity": {"method": "Calculated by the Kubo–Greenwood formula, in r²SCAN without spin, by our plane-wave PAW DFT code, at 500 eV on a shifted 3×3×3 mesh. The formula's delta function is broadened to a half-width of 0.1 eV at 1/e of its height. The conductivity is averaged over the axes. The structure is VASP's relaxed one, with no thermal motion, so the temperature enters only by the Fermi function. Spin–orbit coupling, localisation beyond the cell, and a real sample's impurities, voids and surfaces are left out.", "known_error": "It narrowly missed our bar on 93 measured amorphous metals with under 40% of Mn, Fe and Co. It was about 10% low on average, and the root-mean-square error of the logarithm was 26% (32% among films), against 53% for one constant. By a split made afterwards, the 71 that are based on transition metals give 21% against 28%, with 83% of clearly different pairs in the right order, where our bar is 85%. All ten that measure over 300 µΩ cm came out at 0.4 to 0.7 of that. Only one of the 93 held nitrogen, and none was a boride or phosphide of an early transition metal.", "at_300_k_microohm_cm": 157.0, "at_other_broadenings_microohm_cm": {"0.05 eV": 173.0, "0.2 eV": 157.0, "0.4 eV": 152.0}, "notes_on_the_results": {"cautions": ["Among the checked alloys that were calculated at 100 to 200 µΩ cm, one constant did as well as this method (22%), so a small difference from another such alloy may not be real."]}}, "density_of_states": {"method": "Our sums over the same levels, in r²SCAN without spin, by our plane-wave PAW DFT code, each broadened by exp(−x²/s²) with s = 0.15 eV, and counting both spins.", "known_error": "It wasn't checked against measurements. A measured Sommerfeld coefficient is larger than the bare one, by the electrons' coupling to vibrations and spins.", "at_the_fermi_level_per_ev_and_atom": 0.42}, "run_times": ["r²SCAN ground state and Kubo–Greenwood sums in our DFT code (100 atoms): 116 s on 16 vCPUs (AMD EPYC)."]}